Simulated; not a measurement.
{"material": "amorphous Sn₁₄Te₈₆", "family": "selector and phase-change alloys", "design": {"base": "Te", "second": "Sn", "second_percent": 14, "third": null, "third_percent": 0, "fourth": null, "fourth_percent": 0}, "nominal_atomic_percent": {"Sn": 14.0, "Te": 86.0}, "method": "A learned potential (a NEP) cooled 6 melts of about 100 atoms (starting temperature 1200 K) at 0.7 K/ps, under 0.3 GPa, and another, PET-MAD, annealed them. r²SCAN+rVV10 then relaxed each glass's atoms and volume at 0 K. The melts were cooled under a load, which was chosen to bring six trial glasses near their measured densities. So fast a quench leaves more disorder than a real glass has, and the composition may really crystallise or unmix. VASP then calculated the cells in r²SCAN+rVV10 at one k-point, without spin. A cell counts as relaxed if no force is over 0.15 eV/Å. A learned potential proposes how the ions follow a strain or a field, and directions in which it slides are pinned. That can leave one cell's modulus a fifth too high. The moduli are Voigt's averages, an upper bound. Neighbours are counted within 0.4 Å of the sum of their covalent radii but not across four-membered rings, and their means are over the atoms. The mean bond length averages each kind of bond's median. The formation energy is from the elements' crystals and molecules, whose runs had their own cutoff and k-meshes, with no correction. The electrons' responses are plain r²SCAN's. The spectrum is of independent electrons on a finer mesh, with the empty bands raised by HSE06's shift. Tauc's line is fitted where α is 100,000 to 400,000 per cm. The index is at 1550 nm, from that spectrum alone. The index leaves out the defects' absorption, below the Tauc gap or under 0.25 eV in r²SCAN. A nearly gapless cell's index can be a fifth from the others'.", "check_against_measurements": {"summary": "Against measurements on chalcogenide films and glasses, this method's mean error, and its root-mean-square error in a change, were: density 3% low and 4% (32 cases, and 1 with no value); Young's modulus 14% low and 20% (32 cases); index 7% high and 11% (18 cases); dielectric constant κ 4% high and 24% (8 cases, and 2 with no value); Tauc gap 22% low and 29% (27 cases). Over amorphous materials of all sorts, they were 1% high and 2% for 50 bond lengths, and 1% high and 13% for 53 coordination numbers. Between like materials the Tauc gap did no better than predicting no change. There were too few cases to judge dielectric constant κ. No formation energy or thermal conductivity was compared.", "properties": {"density": {"bar": "met", "least_change_taken_as_resolved": "10%"}, "Young's modulus": {"bar": "missed, with an error in a change of 20%, against a bar of 13% and 44% for predicting no change", "least_change_taken_as_resolved": "22%"}, "refractive index": {"bar": "missed, with an error in a change of 11%, against a bar of 3.5% and 22% for predicting no change", "least_change_taken_as_resolved": "13%"}, "mean bond length": {"bar": "missed, with an error in a change of 2.7% among films, against a bar of 2% and 22% for predicting no change", "least_change_taken_as_resolved": "4%"}, "mean coordination number": {"bar": "missed, with an error in a change of 13% (15% among films), against a bar of 10% and 69% for predicting no change", "least_change_taken_as_resolved": "17%"}}, "failed": {"Tauc gap, between like materials": "an error in a change of 29%, against a bar of 9% and 24% for predicting no change"}}, "density_g_per_cm3": {"mean": 5.927, "standard_error": 0.034, "cells": 6}, "youngs_modulus_gpa": {"mean": 21.065, "standard_error": 0.982, "cells": 6}, "refractive_index": {"mean": 5.285, "standard_error": 0.093, "cells": 4}, "mean_coordination": {"mean": 2.677, "standard_error": 0.046, "cells": 6}, "mean_bond_length_angstrom": {"mean": 2.924, "standard_error": 0.004, "cells": 6}, "formation_energy_ev_per_atom": {"mean": 0.039, "standard_error": 0.002, "cells": 6}, "reuss_lower_bound_on_youngs_modulus_gpa": 17.473, "neighbours": {"Sn": {"Sn": {"number": 0.048, "median_distance_angstrom": 3.054}, "Te": {"number": 3.643, "median_distance_angstrom": 3.006}}, "Te": {"Sn": {"number": 0.593, "median_distance_angstrom": 3.006}, "Te": {"number": 1.919, "median_distance_angstrom": 2.873}}}, "notes_on_the_results": {"remarks": ["Cell 1 gave no response to a field. Its gap in r²SCAN is under 0.25 eV, which is too narrow for a finite field.", "Cell 2 gave no response to a field. Its gap in r²SCAN is under 0.25 eV, which is too narrow for a finite field.", "Cell 3 gave no response to a field. Its gap in r²SCAN is under 0.25 eV, which is too narrow for a finite field.", "Cell 4 gave no response to a field. Its gap in r²SCAN is under 0.25 eV, which is too narrow for a finite field.", "HSE06's highest filled and lowest empty levels at Γ, which may be a defect's, lie 0.32, 0.26, 0.29, 0.27 eV apart in the cells. It puts the six levels on each side of the gap 0.17 eV further apart, on average, than r²SCAN does.", "No Tauc gap is given, since the fitted line ends below the cells' lowest transitions.", "The cells' own indices are 5.475, 5.411, 5.148, 5.100, and those cells' mean density is 5.954 g/cm³.", "These cells' mean spectrum absorbs at the index's wavelength (α is about 200,000 cm⁻¹), so that figure is the real part."]}, "run_times": ["melt and quench on a learned NEP in LAMMPS, and an anneal on PET-MAD-S 1.6, 6 runs (100 atoms): 621 to 657 s each on 4 vCPUs (Intel Xeon).", "r²SCAN+rVV10 relaxation in VASP, 6 runs (100 atoms): 1,259 to 2,860 s each on 16 vCPUs (AMD EPYC, Intel Xeon).", "a step, with no result, 4 runs: 121 to 174 s each on 16 vCPUs (AMD EPYC, Intel Xeon).", "r²SCAN+rVV10 elastic constants in VASP, 6 runs (100 atoms): 1,539 to 2,951 s each on 16 vCPUs (AMD EPYC, Intel Xeon).", "HSE06 levels in VASP, 4 runs (100 atoms): 274 to 331 s each on 16 vCPUs (AMD EPYC, Intel Xeon).", "r²SCAN optical spectrum in VASP, 4 runs (100 atoms): 547 to 755 s each on 16 vCPUs (AMD EPYC, Intel Xeon)."]}